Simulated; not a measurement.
{"material": "amorphous Ge₃₆Sn₅Te₅₉", "nominal_atomic_percent": {"Ge": 36.0, "Sn": 5.0, "Te": 59.0}, "how_its_cells_were_made": "A learned potential (a NEP) cooled 6 melts of about 100 atoms (starting temperature 1200 K) at 0.7 to 2.1 K/ps, under 0.3 GPa, and another, PET-MAD, annealed them. VASP, in r²SCAN+rVV10 without spin, then relaxed each glass's atoms and volume at 0 K. The melts were cooled under a load, which was chosen to bring six trial glasses near their measured densities. So fast a quench leaves more disorder than a real glass has, and the composition may really crystallise or unmix.", "remarks": ["Some of these results are doubtful; see the notes after them."], "cell": "Number 5 of 5. One cell's values scatter about the glass's.", "atoms_in_the_cell": {"Ge": 36, "Sn": 5, "Te": 59}, "structure": {"method": "A learned potential's quench, last relaxed in r²SCAN+rVV10 by our DFT code.", "cubic_cell_side_angstrom": 14.779, "positions_angstrom": {"Ge": [[14.52, 12.06, 0.48], [2.27, 6.29, 0.17], [1.51, 4.16, 11.3], [8.64, 3.14, 3.52], [8.09, 11.89, 0.08], [12.49, 4.07, 4.9], [6.44, 6.2, 3.52], [0.57, 13.06, 5.26], [11.07, 11.44, 2.2], [8.98, 9.64, 12.18], [11.21, 10.43, 9.77], [1.91, 9.88, 13.26], [8.05, 12.55, 3.87], [0.49, 4.14, 7.52], [4.74, 12.33, 3.76], [3.18, 3.16, 12.99], [10.46, 2.06, 6.83], [2.71, 6.89, 8.62], [10.63, 6.76, 9.57], [5.33, 3.75, 10.01], [12.48, 7.83, 1.48], [8.78, 8.71, 2.82], [8.95, 3.3, 14.78], [10.33, 0.52, 8.83], [2.78, 12.18, 13.26], [3.54, 0.24, 5.45], [5.18, 12.19, 12.7], [0.48, 0.58, 13.36], [13.99, 4.28, 14.59], [8.32, 12.65, 10.17], [3.92, 2.87, 8.25], [9.81, 3.18, 11.51], [5.44, 9.67, 10.48], [13.92, 8.47, 8.37], [13.89, 13.12, 8.37], [9.93, 4.98, 1.68]], "Sn": [[12.2, 0.36, 3.82], [0.21, 7.77, 3.07], [2.5, 10.69, 8.24], [3.92, 3.63, 2.73], [5.13, 9.38, 5.05]], "Te": [[6.54, 10.92, 2.19], [4.46, 4.95, 14.43], [4.95, 12.36, 10.08], [12.81, 12.6, 6.06], [4.77, 8.74, 7.81], [6.32, 3.89, 4.72], [6.18, 9.87, 13.25], [2.88, 8.76, 0.73], [3.09, 4.87, 6.72], [0.04, 6.03, 9.53], [6.64, 13.94, 13.92], [0.8, 8.95, 6.4], [0.6, 0.22, 3.4], [11.55, 8.29, 11.46], [2.3, 1.62, 0.14], [11.67, 4.37, 10.04], [0.47, 6.28, 13.12], [11.45, 8.09, 7.46], [2.51, 8.91, 10.9], [1.71, 2.13, 9.37], [10.64, 9.55, 0.44], [0.9, 5.09, 2.08], [12.23, 3.09, 2.49], [7.4, 1.86, 1.43], [13.6, 11.34, 2.81], [7.57, 6.53, 1.17], [14.15, 6.03, 5.44], [7.6, 4.01, 8.7], [2.24, 12.63, 0.96], [8.21, 9.96, 9.54], [1.86, 2.34, 4.87], [10.85, 6.89, 3.47], [7.61, 7.84, 5.22], [10.16, 4.57, 6.09], [13.24, 14.26, 14.63], [12.72, 0.16, 9.86], [9.88, 13.6, 1.41], [4.2, 5.94, 10.75], [10.35, 12.02, 11.96], [3.86, 6.57, 3.4], [1.58, 13.77, 11.58], [8.12, 4.75, 12.78], [11.0, 2.18, 13.68], [14.15, 2.57, 12.08], [8.6, 0.9, 10.73], [5.14, 1.86, 11.81], [13.07, 1.86, 6.31], [2.4, 11.12, 4.53], [10.0, 10.69, 4.49], [6.22, 11.99, 5.97], [9.62, 13.07, 7.76], [4.81, 0.07, 3.04], [11.74, 5.92, 14.51], [1.52, 13.98, 7.52], [14.11, 10.08, 13.62], [14.13, 10.85, 9.77], [5.44, 1.17, 7.07], [8.01, 6.7, 9.17], [9.15, 0.85, 4.89]]}}, "density": {"method": "The volume that VASP's r²SCAN+rVV10 gave after the learned potential's quench.", "known_error": "It was about 4% under the measured density in 32 chalcogenide glasses and films.", "g_per_cm3": 5.52}, "thermal_conductivity": {"method": "Calculated by the harmonic theory of Allen and Feldman, in r²SCAN+rVV10 without spin, by our plane-wave PAW DFT code. That relaxed the cell's atoms again at its volume, to 0.003 eV/Å, and found its force constants by perturbation theory, at 300 eV and Γ. They were interpolated to 4×4×4 wavevectors. The long-ranged forces of the Born charges are left out in this cell, where the filled and empty levels at that k-point, which may be a defect's, lie within 0.5 eV, and the levels there are smeared by 0.05 eV. A mode's diffusivity sums its couplings to the others by the heat flux, and we gave that sum's delta function a Gaussian's standard deviation of 0.29 meV, which is four spacings of the lower half of the modes. The modes have Bose–Einstein statistics, and the structure is frozen at every temperature. Anharmonicity, the long free paths of sound waves, any electrons' heat and a film's interfaces are left out.", "known_error": "It usually reads low, and it failed its check on changes. For about 35 chalcogenide glasses and films at room temperature, it gave a median of about 0.75 of the measured value, and 0.6 to 1.15 for eight in ten. Most bulk selenides read about 0.7, as did Ge₂Sb₂Te₅, the best-measured film, while one laboratory's films and two Te-rich glasses mostly read high. It followed the changes among bulk Ge–Ga–Se glasses, but among like tellurides it did worse than assuming none. Other temperatures are unchecked, and many such glasses soften or crystallise below 600 K.", "cautions": ["Some of these results are doubtful; see the notes after them."], "at_300_k_w_per_m_k": 0.171, "along_x_y_and_z_at_300_k_w_per_m_k": [0.212, 0.153, 0.148], "by_temperature_w_per_m_k": {"100 K": 0.161, "150 K": 0.167, "200 K": 0.169, "250 K": 0.171, "300 K": 0.171, "400 K": 0.172, "500 K": 0.172, "600 K": 0.172}, "notes_on_the_results": {"cautions": ["In this cell, some interpolated modes away from Γ are imaginary, and are left out.", "In this cell, halving or doubling the Gaussian changes the value at 300 K by 26%.", "In this cell, halving or doubling the Gaussian changes the value at 100 K by 28%."]}}, "notes_on_the_results": {"remarks": ["1 of the 6 melts showed Bragg peaks at first, and ended amorphous only when cooled again, faster.", "1 of the 6 melts ended with crystallites or stacked layers, and is left out."]}, "run_times": ["r²SCAN+rVV10 relaxation, perturbation theory and Allen–Feldman sums in our DFT code (100 atoms): 2,585 s on 16 vCPUs (AMD EPYC)."]}